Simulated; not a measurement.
{"formula": "Y4Bi3P", "space_group": "Cmmm", "property": "band gap", "method": {"name": "HSE06, without phonons or spin–orbit coupling, but for the values that name the coupling", "program": "dft", "known_error": "In our tests HSE06 closed several narrow gaps, of up to 0.3 eV, and an optical one of 0.75 eV. A zero can also be false where the real crystal has a lower symmetry."}, "values": {"band_gap_eV": 0.0, "band_gap_with_spin_orbit_eV": 0.0}, "structure": {"cell": {"a": 8.726, "b": 12.28, "c": 4.317}, "sites": [["Y", "4g", 0.231, 0, 0], ["Y", "4j", 0, 0.2394, 0.5], ["Bi", "2c", 0.5, 0, 0.5], ["Bi", "4e", 0.25, 0.25, 0], ["P", "2d", 0, 0, 0.5]], "relaxed_in": "r²SCAN+rVV10", "starting_structure": "a calculated one from the Alexandria database"}, "ground_state": {"method": "r²SCAN+rVV10", "program": "dft", "energy_above_hull_meV_per_atom": 61, "band_gap_eV": 0.0, "band_gap_with_spin_orbit_eV": 0.0, "magnetic_order": "none"}, "notes_on_the_results": {"notes": ["When HSE06 is made self-consistent with spin–orbit coupling, there is still no gap."]}, "run_times": {"this_property": ["HSE06 single point with band energies (8 atoms, 105 k-points, bands at 6 k-points): 25 s on 16 vCPUs (AMD EPYC).", "r²SCAN+SOC single point with band energies (8 atoms, 120 k-points, with a search for the band edges over many further k-points): 14 s on 16 vCPUs (AMD EPYC).", "HSE06+SOC single point with band energies (8 atoms, 105 k-points, bands at 2 k-points): 2.7 min on 32 vCPUs (AMD EPYC).", "r²SCAN single point, 2 runs (8 atoms): 6 s (54 k-points) and 17 s (384 k-points) on 4 vCPUs (AMD EPYC).", "r²SCAN single point with band energies (8 atoms, 224 k-points, bands at 183 k-points): 8 s on 16 vCPUs (AMD EPYC).", "Together these used 1.7 vCPU-hours."]}}